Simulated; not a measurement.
{"material": "amorphous SiO₂/largely crystalline HfO₂ with an oxide layer of 50% Mg and 50% Rb", "family": "dipole layers between amorphous silica and largely crystalline hafnia", "design": {"dopant": "Rb", "codopant": "Mg", "share": 50}, "added_cations_1e14_per_cm2": {"Mg": 3.63, "Rb": 3.63}, "method": "Learned potentials made this structure. NEP89 quenched the two films, and PET-MAD relaxed them, and then, with every mass set to 25 u, melted the middle of the stack at 5000 K, held it at 3200 K for 4.5 ps, cooled it to 1400 K in 9 ps and then to 100 K, and relaxed it. r²SCAN at 500 eV (PAW, Γ point, dipole correction) then relaxed it for up to 12 steps, towards 0.12 eV/Å. Atoms tagged 0 stayed where the potentials put them, and those tagged 2 moved as one body. The undoped stacks' and crystalline oxides' values were calculated beforehand in the DFT code, with the same PAW files. A threshold shift is the vacuum step of a blank, which is the same stack with a layer of HfO₂, less this stack's.", "check_against_measurements": "This method missed its check: for six elements, differences between mean shifts were 0.32 V off, where 0.25 was allowed and predicting no change gives 0.44. That supports a large change's direction, and not its size. The other quantities are unchecked. No measured shift was compared for Rb.", "limits": "There is no silicon channel, gate metal or fixed charge, and the layer was put at the interface by hand. The potentials have no explicit long-range electrostatics. PET-MAD's energies favour large dipoles more than r²SCAN's do, so it probably exaggerates differences between layers. The slab's free faces can set its gap. The melt's height is fixed by an assumed volume for each oxide, which the added thickness mostly repeats.", "note": "This is one small glass. Its step scatters from glass to glass by 0.6 to 1.2 V, depending on the layer, so only the mean of many is a prediction. A state's shares are as the DFT code divides it among the atoms, and another division would give other shares.", "zero_of_the_shifts": "The blank only adds HfO₂ to HfO₂, which should shift nothing, yet its vacuum step lies 0.26 ± 0.05 V from that of the stack with no layer, for an unknown cause. So the zero of these shifts is unsure by about that much, and those from the blank were mostly more negative than the measured ones.", "threshold_shift_of_all_cells_V": {"mean": -1.329, "standard_error": 0.092, "cells": 126, "mean_from_the_stack_with_no_layer": -1.071}, "r2SCAN": {"vacuum_step_hafnia_less_silica_eV": -0.516, "slab_gap_eV": 4.358, "highest_filled_state_shares": {"O": 0.92, "Si": 0.0, "Hf": 0.05, "Rb": 0.02, "Mg": 0.01}, "lowest_empty_state_shares": {"O": 0.64, "Si": 0.16, "Hf": 0.05, "Rb": 0.13, "Mg": 0.02}, "threshold_shift_V": -0.714, "largest_force_left_eV_per_angstrom": 0.273, "dopants": {"Mg": {"effective_coordination_number": 4.57, "oxygen_bond_angstrom": 2.058, "share_of_its_oxygens_on_Si": 0.11, "share_of_its_oxygens_on_Hf": 0.89}, "Rb": {"effective_coordination_number": 5.63, "oxygen_bond_angstrom": 2.987, "share_of_its_oxygens_on_Si": 0.58, "share_of_its_oxygens_on_Hf": 0.46}}, "Si_O_Si_bridges": 47, "oxygens_on_one_Si": 3, "O_O_bonds": 0}, "structure_from_the_learned_potentials": {"cell_angstrom": [10.5, 10.5, 29.0], "elements": "O Si O O Si Si O O O O O Si O Si O Si O O Si O O O O Si Si O Si O Si O Si O O O Si Si O O Si O O O Si O Si O Si Si Si O O O Si Si O O O Si O O O O O O O Si O O O O O O O O O Hf Hf O O O O O O O O Hf O O O O O O O Hf O O O O O O Hf Hf O O O O Hf O Hf Hf O O O Hf Hf O O O O Hf O O O Hf O Hf O O O Hf Hf Hf O Hf O Hf O Hf Hf Hf Hf O O Hf Rb O Rb O Mg O Rb Mg O Mg O O Rb Mg", "tags": "10000011001001100010110110111100101010111001000100110000111000100000101021221112222212211222121221111221111112211112122111212222222222111122111111111111111111", "positions_angstrom": [[8.362, 9.569, 9.733], [5.124, 1.172, 6.327], [5.323, 3.706, 8.665], [8.865, 1.651, 6.03], [7.66, 2.62, 6.549], [10.136, 1.412, 7.0], [7.48, 1.882, 12.618], [3.706, 0.498, 10.408], [8.237, 4.099, 6.297], [4.528, 6.225, 8.671], [10.382, 9.01, 12.087], [8.641, 9.618, 8.157], [7.549, 8.554, 5.306], [3.334, 1.172, 11.826], [2.886, 2.695, 11.794], [0.167, 6.698, 8.691], [8.772, 8.165, 7.455], [3.753, 8.69, 9.132], [2.818, 9.953, 9.514], [9.89, 0.076, 7.879], [9.056, 2.663, 10.584], [4.811, 1.144, 12.62], [0.75, 8.021, 7.895], [9.691, 7.62, 11.616], [0.7, 10.429, 11.502], [2.434, 0.303, 8.191], [7.239, 8.891, 10.687], [8.06, 7.852, 11.591], [2.228, 4.105, 11.208], [3.351, 4.51, 10.085], [5.025, 7.752, 8.716], [9.002, 6.321, 5.487], [6.154, 1.91, 10.414], [10.246, 2.674, 8.029], [9.072, 2.23, 12.175], [6.013, 2.256, 8.862], [10.029, 0.963, 12.482], [3.163, 4.462, 7.268], [10.476, 2.495, 9.714], [1.894, 5.034, 12.418], [6.576, 10.046, 11.588], [3.552, 1.296, 5.947], [1.809, 5.321, 6.966], [2.062, 0.357, 12.485], [9.44, 5.14, 6.515], [1.423, 5.681, 8.519], [2.34, 0.419, 6.581], [9.227, 5.107, 13.553], [8.935, 7.883, 5.847], [7.305, 10.165, 7.433], [1.605, 9.44, 10.428], [9.585, 3.545, 13.033], [4.047, 4.688, 8.66], [1.264, 8.144, 6.346], [5.156, 1.198, 7.965], [0.493, 4.634, 6.245], [6.192, 7.981, 9.838], [6.244, 1.112, 11.825], [0.522, 1.058, 10.224], [9.471, 5.82, 7.993], [0.996, 1.225, 6.176], [10.416, 8.448, 5.442], [9.716, 6.267, 12.509], [2.024, 6.709, 6.099], [6.22, 2.295, 5.837], [6.49, 9.203, 6.384], [7.465, 2.416, 8.153], [5.609, 8.139, 7.24], [10.168, 7.117, 10.144], [2.268, 9.375, 6.059], [0.934, 3.653, 10.262], [5.518, 10.246, 5.65], [4.447, 4.975, 23.644], [8.372, 8.546, 19.536], [6.932, 10.224, 21.877], [8.407, 3.224, 23.264], [9.404, 6.726, 19.591], [5.567, 8.482, 20.066], [0.284, 3.218, 18.003], [1.682, 3.221, 21.878], [4.449, 8.473, 23.641], [6.929, 3.225, 21.881], [9.654, 3.232, 21.676], [4.45, 1.474, 23.641], [0.033, 6.612, 17.811], [5.817, 4.975, 22.171], [4.407, 10.226, 21.684], [9.937, 5.579, 14.945], [7.869, 3.014, 18.6], [1.682, 6.72, 21.88], [2.007, 1.469, 23.691], [9.702, 1.476, 23.63], [0.045, 1.478, 20.017], [0.568, 4.971, 22.163], [0.668, 10.126, 18.008], [7.261, 8.475, 23.692], [2.006, 4.968, 23.693], [5.677, 10.168, 17.849], [5.52, 6.818, 17.948], [3.119, 1.234, 19.398], [1.536, 8.236, 17.998], [0.571, 8.47, 22.161], [4.403, 6.726, 21.686], [5.406, 3.217, 17.822], [5.765, 1.43, 19.945], [8.308, 4.976, 19.969], [6.731, 3.654, 15.081], [2.169, 4.84, 16.238], [6.748, 1.48, 17.891], [0.572, 1.47, 22.16], [7.262, 1.473, 23.691], [2.746, 1.822, 16.52], [3.32, 8.817, 18.758], [9.751, 10.123, 19.478], [6.819, 4.859, 18.51], [2.007, 8.472, 23.692], [1.774, 7.926, 16.082], [6.931, 6.724, 21.882], [1.684, 10.221, 21.875], [1.392, 4.934, 18.154], [8.339, 0.317, 18.249], [7.96, 6.534, 18.193], [9.7, 4.976, 23.637], [9.567, 3.304, 19.597], [9.702, 8.472, 23.632], [8.408, 6.722, 23.265], [4.402, 3.229, 21.686], [9.654, 6.725, 21.676], [7.26, 4.974, 23.694], [3.152, 3.22, 23.27], [8.408, 10.222, 23.262], [5.819, 1.473, 22.17], [9.658, 10.224, 21.676], [3.154, 10.22, 23.267], [0.384, 8.354, 19.966], [3.685, 3.472, 16.662], [2.482, 6.507, 18.87], [4.333, 6.906, 19.513], [3.154, 6.72, 23.27], [5.82, 8.474, 22.169], [4.432, 10.328, 19.554], [5.389, 5.07, 19.977], [2.971, 3.854, 18.586], [6.943, 8.404, 18.035], [1.421, 2.782, 14.221], [7.625, 4.917, 13.694], [3.906, 9.898, 15.453], [4.82, 3.75, 15.017], [1.328, 6.26, 15.188], [7.823, 8.278, 16.329], [9.296, 10.332, 15.396], [1.589, 1.539, 18.22], [7.318, 4.858, 16.465], [4.292, 2.946, 19.697], [7.086, 1.88, 15.929], [0.336, 4.985, 20.006], [7.41, 5.158, 10.42], [8.648, 6.438, 16.335]]}, "structure_after_r2SCAN": {"cell_angstrom": [10.5, 10.5, 29.0], "elements": "O Si O O Si Si O O O O O Si O Si O Si O O Si O O O O Si Si O Si O Si O Si O O O Si Si O O Si O O O Si O Si O Si Si Si O O O Si Si O O O Si O O O O O O O Si O O O O O O O O O Hf Hf O O O O O O O O Hf O O O O O O O Hf O O O O O O Hf Hf O O O O Hf O Hf Hf O O O Hf Hf O O O O Hf O O O Hf O Hf O O O Hf Hf Hf O Hf O Hf O Hf Hf Hf Hf O O Hf Rb O Rb O Mg O Rb Mg O Mg O O Rb Mg", "tags": "10000011001001100010110110111100101010111001000100110000111000100000101021221112222212211222121221111221111112211112122111212222222222111122111111111111111111", "positions_angstrom": [[8.374, 9.521, 9.736], [5.124, 1.172, 6.327], [5.323, 3.706, 8.665], [8.865, 1.651, 6.03], [7.66, 2.62, 6.549], [10.136, 1.412, 7.0], [7.447, 1.814, 12.555], [3.637, 0.462, 10.434], [8.237, 4.099, 6.297], [4.528, 6.225, 8.671], [10.461, 8.827, 12.11], [8.641, 9.618, 8.157], [7.549, 8.554, 5.306], [3.258, 1.104, 11.87], [2.855, 2.645, 11.836], [0.167, 6.698, 8.691], [8.772, 8.165, 7.455], [3.753, 8.69, 9.132], [2.786, 9.932, 9.504], [9.89, 0.076, 7.879], [9.001, 2.484, 10.432], [4.762, 1.038, 12.612], [0.75, 8.021, 7.895], [9.694, 7.491, 11.602], [0.665, 10.316, 11.454], [2.434, 0.303, 8.191], [7.268, 8.817, 10.686], [8.063, 7.792, 11.633], [2.225, 4.03, 11.229], [3.357, 4.465, 10.103], [5.025, 7.752, 8.716], [9.002, 6.321, 5.487], [6.073, 1.865, 10.411], [10.246, 2.674, 8.029], [9.041, 2.027, 11.99], [6.013, 2.256, 8.862], [9.853, 0.667, 12.287], [3.163, 4.462, 7.268], [10.49, 2.464, 9.7], [2.084, 5.053, 12.432], [6.554, 9.977, 11.553], [3.552, 1.296, 5.947], [1.809, 5.321, 6.966], [1.976, 0.277, 12.48], [9.44, 5.14, 6.515], [1.423, 5.681, 8.519], [2.34, 0.419, 6.581], [9.408, 4.795, 13.296], [8.935, 7.883, 5.847], [7.305, 10.165, 7.433], [1.553, 9.368, 10.359], [9.772, 3.238, 12.789], [4.047, 4.688, 8.66], [1.264, 8.144, 6.346], [5.156, 1.198, 7.965], [0.493, 4.634, 6.245], [6.176, 7.94, 9.86], [6.17, 1.028, 11.795], [0.636, 1.074, 10.228], [9.471, 5.82, 7.993], [0.996, 1.225, 6.176], [10.416, 8.448, 5.442], [9.778, 6.079, 12.361], [2.024, 6.709, 6.099], [6.22, 2.295, 5.837], [6.49, 9.203, 6.384], [7.465, 2.416, 8.153], [5.609, 8.139, 7.24], [10.177, 7.15, 10.109], [2.268, 9.375, 6.059], [0.893, 3.661, 10.319], [5.518, 10.246, 5.65], [4.854, 4.263, 23.096], [8.774, 7.846, 19.074], [7.338, 9.512, 21.328], [8.813, 2.512, 22.715], [9.767, 6.027, 19.093], [5.958, 7.796, 19.505], [0.706, 2.51, 17.431], [2.088, 2.509, 21.33], [4.856, 7.761, 23.093], [7.335, 2.513, 21.333], [10.06, 2.521, 21.128], [4.856, 0.762, 23.093], [0.348, 5.932, 17.32], [6.223, 4.263, 21.623], [4.813, 9.514, 21.136], [10.291, 5.051, 14.61], [8.292, 2.2, 18.161], [2.088, 6.009, 21.332], [2.414, 0.757, 23.143], [10.108, 0.764, 23.082], [0.466, 0.753, 19.453], [0.975, 4.259, 21.615], [1.015, 9.417, 17.41], [7.668, 7.763, 23.144], [2.413, 4.257, 23.145], [5.997, 9.495, 17.292], [5.804, 6.267, 17.325], [3.511, 0.575, 18.859], [1.901, 7.525, 17.427], [0.978, 7.758, 21.612], [4.81, 6.014, 21.137], [5.838, 2.512, 17.198], [6.148, 0.727, 19.385], [8.755, 4.215, 19.445], [7.12, 2.998, 14.699], [2.499, 4.114, 15.638], [7.134, 0.74, 17.366], [0.978, 0.758, 21.612], [7.669, 0.761, 23.143], [3.098, 1.138, 15.948], [3.655, 8.157, 18.227], [10.142, 9.396, 18.934], [7.269, 4.054, 18.038], [2.414, 7.76, 23.143], [2.179, 7.17, 15.532], [7.337, 6.012, 21.333], [2.091, 9.51, 21.326], [1.788, 4.278, 17.572], [8.651, -0.523, 17.7], [8.202, 5.863, 17.824], [10.106, 4.264, 23.089], [10.019, 2.585, 19.064], [10.108, 7.76, 23.084], [8.814, 6.01, 22.716], [4.808, 2.517, 21.138], [10.061, 6.013, 21.127], [7.666, 4.262, 23.146], [3.559, 2.508, 22.722], [8.814, 9.51, 22.713], [6.225, 0.761, 21.621], [10.064, 9.513, 21.127], [3.56, 9.508, 22.719], [0.776, 7.667, 19.419], [4.032, 2.795, 16.07], [2.852, 5.833, 18.294], [4.722, 6.222, 18.918], [3.56, 6.008, 22.722], [6.226, 7.762, 21.621], [4.79, 9.631, 19.016], [5.783, 4.379, 19.4], [3.408, 3.225, 17.984], [7.313, 7.765, 17.566], [0.761, 1.985, 14.727], [7.82, 4.586, 13.463], [4.201, 9.187, 15.064], [5.24, 3.29, 14.518], [1.779, 5.556, 14.374], [8.215, 7.559, 15.877], [9.637, 9.499, 14.907], [1.983, 0.803, 17.705], [7.936, 4.074, 16.084], [4.672, 2.262, 19.143], [7.535, 1.177, 15.411], [0.776, 4.261, 19.448], [5.646, 5.27, 11.871], [9.088, 5.787, 16.015]]}, "run_times": ["melt and quench of 2 cells with the learned potential PET-MAD, 64 runs (158 atoms): 4,064 to 5,571 s each on 4 vCPUs (AMD EPYC).", "r²SCAN relaxation, 126 runs (158 atoms): 115 to 1,168 s each on 16 vCPUs (AMD EPYC, Intel Xeon).", "HSE06 single point, 4 runs (158 atoms): 514 to 966 s each on 16 vCPUs (AMD EPYC, Intel Xeon)."]}